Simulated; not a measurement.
{"formula": "C26H22Ag2F14O4S2", "space_group": "P-1", "property": "spin–orbit splittings at the band edges", "method": {"name": "r²SCAN with spin–orbit coupling", "program": "dft", "known_error": "In our tests on 11 semiconductors with no atom heavier than tellurium, r²SCAN's split-off energies were typically 5% under the measured ones (in Carrier and Wei, arXiv:cond-mat/0403409), while its gaps are usually too narrow, and its spin splittings have had only one test against measurement (Sakano et al., arXiv:1205.3005)."}, "notes": ["The bands, and so the gap, were made self-consistent with spin–orbit coupling, with no atom moved.", "The crystal has an inversion, which with time reversal keeps every level twofold, so no band's spins are split.", "Coordinates of k are in the reciprocal axes of the conventional cell.", "The remaining notes are on the crystal's structure and ground state.", "r²SCAN+rVV10 puts Cu's and Ag's filled d levels too high, so such a compound's gap is typically 0.6 to 1.1 eV too narrow, and can close."], "structure": {"cell": {"a": 4.825, "b": 11.876, "c": 13.113, "alpha": 96.92, "beta": 88.45, "gamma": 97.9}, "sites": [["Ag", "2i", 0.254, 0.0495, 0.4478], ["H", "2i", 0.0017, 0.6746, 0.5715], ["H", "2i", 0.0491, 0.314, 0.0795], ["H", "2i", 0.1, 0.2866, 0.2609], ["H", "2i", 0.1542, 0.7324, 0.4616], ["H", "2i", 0.2008, 0.4891, 0.5414], ["H", "2i", 0.3375, 0.7998, 0.0237], ["H", "2i", 0.3057, 0.5305, 0.4205], ["H", "2i", 0.3233, 0.0599, 0.0561], ["H", "2i", 0.3823, 0.2998, 0.4908], ["H", "2i", 0.3688, 0.0328, 0.2382], ["H", "2i", 0.4939, 0.6576, 0.6291], ["C", "2i", 0.0728, 0.7619, 0.7832], ["C", "2i", 0.1009, 0.747, 0.8857], ["C", "2i", 0.1298, 0.153, 0.6732], ["C", "2i", 0.2235, 0.2266, 0.7759], ["C", "2i", 0.1916, 0.7201, 0.5411], ["C", "2i", 0.3172, 0.8113, 0.9438], ["C", "2i", 0.266, 0.8406, 0.7387], ["C", "2i", 0.3648, 0.3485, 0.7605], ["C", "2i", 0.3888, 0.4363, 0.8585], ["C", "2i", 0.375, 0.5324, 0.4997], ["C", "2i", 0.4395, 0.6562, 0.5482], ["C", "2i", 0.5067, 0.8904, 0.8992], ["C", "2i", 0.4827, 0.9055, 0.7965], ["O", "2i", 0.1098, 0.9009, 0.327], ["O", "2i", 0.3137, 0.1561, 0.6043], ["S", "2i", 0.2372, 0.8643, 0.608], ["F", "2i", 0.005, 0.2373, 0.8415], ["F", "2i", 0.1398, 0.4628, 0.8911], ["F", "2i", 0.2127, 0.391, 0.6921], ["F", "2i", 0.4081, 0.173, 0.8218], ["F", "2i", 0.3745, 0.6552, 0.2774], ["F", "2i", 0.5094, 0.3943, 0.9336], ["F", "2i", 0.5482, 0.5322, 0.8371]], "relaxed_in": "r²SCAN+rVV10", "starting_structure": "a measured one from the Crystallography Open Database"}, "values": {"r²SCAN_gap_without_the_coupling_eV": 3.4, "r²SCAN_gap_with_the_coupling_eV": 3.39, "valence_top_at": "zone-boundary point k = (0, 0.5, 0)", "conduction_bottom_at": "near k = (0.08, −0.33, 0.5)", "valence_spin_splitting_meV": 0, "valence_spin_splitting_coefficient_α_eV_Å": 0, "conduction_spin_splitting_meV": 0, "conduction_spin_splitting_coefficient_α_eV_Å": 0}, "ground_state": {"method": "r²SCAN+rVV10", "program": "dft", "energy_above_hull_meV_per_atom": 276, "magnetic_order": "none"}, "notes_on_the_results": {"notes": ["Without the coupling, neither edge is a threefold level that lies clear of the other bands, so no split-off energy is given.", "The remaining notes are on the crystal's structure and ground state.", "Its volume ends 6% smaller than in the measured structure from which it began. The calculation leaves out thermal and zero-point expansion."]}, "run_times": {"this_property": ["r²SCAN single point, 2 runs (70 atoms): 14 s (16 k-points) and 25 s (64 k-points) on 16 vCPUs (AMD EPYC).", "r²SCAN single point with band energies, 2 runs (70 atoms, 16 k-points): 33 s (bands at 38 k-points) and 44 s (bands at 98 k-points) on 16 vCPUs (AMD EPYC).", "r²SCAN+SOC single point with band energies (70 atoms, 16 k-points, with a search for the band edges over many further k-points): 39 s on 16 vCPUs (AMD EPYC).", "Together these used 41 vCPU-minutes."]}}